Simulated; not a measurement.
{"formula": "MnRuIrAl", "space_group": "F-43m", "property": "magnetocrystalline anisotropy and orbital moments", "method": {"name": "r²SCAN with spin–orbit coupling, in the projected form, by second variation, summed by tetrahedra", "program": "dft", "known_error": "On 20 ferromagnetic metals in our tests, given their measured structures and orders, it had the measured easy direction for 16 and the anisotropy constant within a factor of two for 10, but another order can reverse its sign. r²SCAN has no unique form for spins that can tilt. On 60 random magnets with small cells, in the DFT code but with smearing, older PAW data and coarser k-meshes, the spin–orbit part in its multicollinear form, which we trust less, differed from the projected form's by a median of 21%, and had the other sign for 6. In the projected form, second variation came within 10% of self-consistent runs for 56 of the 58 of those that had both."}, "notes": ["In the calculated order, spins are opposed in half of the Mn–Mn pairs at 4.23 Å and in all at 5.99 Å. The real crystal's pattern can be another.", "With so heavy an element, second variation can be a third off a self-consistent result.", "The anisotropy is for 0 K, and includes the dipolar energy. We haven't tested the orbital moments against measurements.", "The remaining notes are on the crystal's structure and ground state.", "r²SCAN can give a metal moments that are too large, or that the real one lacks, and can choose the wrong order."], "structure": {"cell": {"a": 5.988}, "sites": [["Mn", "4a", 0, 0, 0], ["Ru", "4c", 0.25, 0.25, 0.25], ["Ir", "4d", 0.75, 0.75, 0.75], ["Al", "4b", 0.5, 0.5, 0.5]], "relaxed_in": "r²SCAN", "starting_structure": "a calculated one from the Alexandria database"}, "values": {"anisotropy_constant_MJ_per_m3": 11.9, "anisotropy_energy_meV_per_magnetic_atom": 4.0, "easy_axis": "[1 −1 1]", "direction_is_clear_of_the_k_point_error": true, "orbital_moments_μB": {"spins along [1 −1 1]": {"Mn": 0.056, "Ru": -0.035, "Ir": -0.021}, "spins along [110]": {"Mn": 0.058, "Ru": -0.025, "Ir": 0.005}}}, "ground_state": {"method": "r²SCAN", "program": "dft", "energy_above_hull_meV_per_atom": 0, "magnetic_order": "antiferromagnetic"}, "notes_on_the_results": {"notes": ["Spin–orbit coupling is added to the collinear state by second variation. In r²SCAN the spin moments within atomic spheres are Mn ±3.44, Ru ±0.10, Ir ±0.12 μB.", "The easy axis is [1 −1 1]. Spins at right angles to it, along [110], cost 4.00 meV per magnetic atom more, so K = 11.94 MJ/m³, to within about 0.31 from the k-points and how they are summed. The order has less symmetry than the crystal, and this is for the domain whose spins are reversed by the shortest step along [101] and kept by that along [011].", "In meV per magnetic atom, the energy along [110] less that along [1 −1 1] is made of +3.87 from spin–orbit coupling in second variation with smearing, +0.21 from removing the smearing and −0.08 from the dipolar fields between the atoms (without a sample's shape). Half the change in each element's spin–orbit energy is Mn +0.10, Ru +0.21, Ir +3.28, Al +0.00. That splits what two elements cause together equally between them, and would add up to the first part if second order were exact.", "Orbital moments are means over a site's atoms, projected on orthogonalised (Löwdin) atomic orbitals, in second variation, and positive where parallel to the atom's spin.", "The dipolar part is summed over the spin density of the run without spin–orbit coupling. It leaves out each atom's field on itself, taking an atom to be all the points that lie nearest to it.", "In its projected form, r²SCAN sees the spin density only along the direction that is being tested, so a tilt of the spins away from that direction has no exchange field.", "The finest k-mesh has 3,136 points. The directions' energies are summed on it by tetrahedra, which have no smearing but converge more slowly with the k-mesh. The density, the spin and orbital moments and the elements' shares have a Gaussian smearing of 0.1 eV. The PAW data and the cutoff, of 627 eV, are the defaults of the DFT code."]}, "run_times": {"this_property": ["r²SCAN single point (8 atoms, 392 k-points, spin-polarised): 18 s on 4 vCPUs (Intel Xeon).", "NumPy and SciPy, dipolar sum over the spin density: 3 s on 4 vCPUs (Intel Xeon).", "r²SCAN single point with force-theorem magnetic anisotropy, continued from the converged state, 2 runs (8 atoms, 392 k-points, spin-polarised): 57 s and 3.7 min (3,136-point k-mesh for the non-self-consistent bands) on 4 vCPUs (Intel Xeon).", "Together these used 20 vCPU-minutes."]}}